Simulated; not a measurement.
{"material": "amorphous Nb₂O₅ on 4H-SiC", "family": "amorphous insulators on GaN and silicon carbide", "design": {"channel": "4H-SiC", "host": "Nb", "guest": null, "share": 0.4, "nitrogen": 0}, "what": "one periodic stack of amorphous Nb₂O₅ and 4H-SiC(0001), with two interfaces", "formula": "Nb26C120H24O77Si120", "method": "Quenched from the melt with the learned potential PET-MAD, and partly relaxed in r²SCAN with the channel's inner planes held. The barriers use this stack's line-up, HSE06 edges for the channel, and dielectric-dependent PBE0 edges for the vibrating glass. The channel is two mirrored halves, whose backs are capped with hydrogen and face each other across a gap.", "check_against_measurements": {"summary": "Barriers for holes were compared with 18 photoemission values from three groups, mostly of simple oxides on GaN. A change of insulator within one group's values was 0.63 eV off, against 1.03 eV for predicting no change, but among the metal oxides alone it was hardly better than predicting no change. Barriers for electrons failed the same check (1.6 eV off, no better than no change), and oxynitrides, the interface's own dipole and the other properties are unchecked.", "properties": {"barrier for holes": {"bar": "missed, with an error in a change of 0.63 eV, where 0.5 was allowed and predicting no change gives 1.03", "least_change_taken_as_resolved": "0.65 eV"}}, "failed": {"barrier for electrons": "an error in a change of 1.63 eV, against a bar of 0.50 and 1.60 for predicting no change"}}, "caveats": ["The hybrid's gaps of these glasses can miss those of real films by about 2 eV either way. Silica's is 9.9 eV against a measured 8.9 (Afanas'ev and Stesmans, 2000), and MgO's barriers on GaN are 2.3 eV for holes and 0.1 for electrons, against a measured 1.2 and 2.8 (Supardan and colleagues, 2019)."], "caution": "Some of these results are doubtful; see the notes after them.", "quench_ps": 13.8, "barriers_ev": {"electrons": 0.092, "holes": 2.039}, "r2scan_gap_at_one_k_point_ev": 2.331, "largest_force_left_ev_angstrom": 0.459, "structure_from_learned_potential": {"lattice_angstrom": [[9.228, 5.328, 0.0], [-9.228, 5.328, 0.0], [0.0, 0.0, 50.796]], "sites_fractional": [["Si", 0.9972, 0.5009, 0.5387], ["Si", 0.164, 0.8343, 0.5396], ["Si", 0.0037, 0.9987, 0.5412], ["Si", 0.1612, 0.3324, 0.5411], ["Si", 0.3331, 0.6651, 0.5418], ["Si", 0.3342, 0.1686, 0.5387], ["Si", 0.5028, 0.5044, 0.5395], ["Si", 0.6675, 0.8371, 0.5382], ["Si", 0.4985, 0.0042, 0.5403], ["Si", 0.6684, 0.338, 0.5402], ["Si", 0.8329, 0.6686, 0.5376], ["Si", 0.8328, 0.1691, 0.5392], ["C", 0.1681, 0.6676, 0.5282], ["C", 0.3319, 0.0002, 0.5268], ["C", 0.1657, 0.1681, 0.528], ["C", 0.3316, 0.4989, 0.5284], ["C", 0.4977, 0.8349, 0.5283], ["C", 0.5017, 0.3367, 0.5273], ["C", 0.6667, 0.6699, 0.526], ["C", 0.8369, 0.0029, 0.5278], ["C", 0.6658, 0.169, 0.5275], ["C", 0.8324, 0.5017, 0.5262], ["C", 0.9995, 0.8344, 0.5264], ["C", 0.9991, 0.335, 0.5268], ["Si", 0.1673, 0.6669, 0.4905], ["Si", 0.333, 0.9998, 0.49], ["Si", 0.1661, 0.1669, 0.4905], ["Si", 0.3326, 0.4996, 0.4907], ["Si", 0.4989, 0.8333, 0.4905], ["Si", 0.5005, 0.3341, 0.4901], ["Si", 0.6666, 0.6671, 0.4895], ["Si", 0.8346, 0.0006, 0.4903], ["Si", 0.6663, 0.1672, 0.4903], ["Si", 0.8329, 0.4999, 0.4896], ["Si", 0.0, 0.8339, 0.4898], ["Si", 1.0, 0.3336, 0.49], ["C", 0.1667, 0.5, 0.4776], ["C", 0.3333, 0.8333, 0.4776], ["C", 0.1667, 1.0, 0.4776], ["C", 0.3333, 0.3333, 0.4776], ["C", 0.5, 0.6667, 0.4776], ["C", 0.5, 0.1667, 0.4776], ["C", 0.6667, 0.5, 0.4776], ["C", 0.8333, 0.8333, 0.4776], ["C", 0.6667, 1.0, 0.4776], ["C", 0.8333, 0.3333, 0.4776], ["C", 0.0, 0.6667, 0.4776], ["C", 0.0, 0.1667, 0.4776], ["Si", 0.1667, 0.5, 0.4404], ["Si", 0.3333, 0.8333, 0.4404], ["Si", 0.1667, 1.0, 0.4404], ["Si", 0.3333, 0.3333, 0.4404], ["Si", 0.5, 0.6667, 0.4404], ["Si", 0.5, 0.1667, 0.4404], ["Si", 0.6667, 0.5, 0.4404], ["Si", 0.8333, 0.8333, 0.4404], ["Si", 0.6667, 1.0, 0.4404], ["Si", 0.8333, 0.3333, 0.4404], ["Si", 0.0, 0.6667, 0.4404], ["Si", 0.0, 0.1667, 0.4404], ["C", 0.1667, 0.6667, 0.4279], ["C", 0.3333, 0.0, 0.4279], ["C", 0.1667, 0.1667, 0.4279], ["C", 0.3333, 0.5, 0.4279], ["C", 0.5, 0.8333, 0.4279], ["C", 0.5, 0.3333, 0.4279], ["C", 0.6667, 0.6667, 0.4279], ["C", 0.8333, 0.0, 0.4279], ["C", 0.6667, 0.1667, 0.4279], ["C", 0.8333, 0.5, 0.4279], ["C", 0.0, 0.8333, 0.4279], ["C", 0.0, 0.3333, 0.4279], ["Si", 0.1667, 0.6667, 0.3908], ["Si", 0.3333, 0.0, 0.3908], ["Si", 0.1667, 0.1667, 0.3908], ["Si", 0.3333, 0.5, 0.3908], ["Si", 0.5, 0.8333, 0.3908], ["Si", 0.5, 0.3333, 0.3908], ["Si", 0.6667, 0.6667, 0.3908], ["Si", 0.8333, 0.0, 0.3908], ["Si", 0.6667, 0.1667, 0.3908], ["Si", 0.8333, 0.5, 0.3908], ["Si", 0.0, 0.8333, 0.3908], ["Si", 0.0, 0.3333, 0.3908], ["C", 1.0, 0.5, 0.3785], ["C", 0.1667, 0.8333, 0.3785], ["C", 0.0, 0.0, 0.3785], ["C", 0.1667, 0.3333, 0.3785], ["C", 0.3333, 0.6667, 0.3785], ["C", 0.3333, 0.1667, 0.3785], ["C", 0.5, 0.5, 0.3785], ["C", 0.6667, 0.8333, 0.3785], ["C", 0.5, 1.0, 0.3785], ["C", 0.6667, 0.3333, 0.3785], ["C", 0.8333, 0.6667, 0.3785], ["C", 0.8333, 0.1667, 0.3785], ["Si", 1.0, 0.5, 0.3412], ["Si", 0.1667, 0.8333, 0.3412], ["Si", 0.0, 0.0, 0.3412], ["Si", 0.1667, 0.3333, 0.3412], ["Si", 0.3333, 0.6667, 0.3412], ["Si", 0.3333, 0.1667, 0.3412], ["Si", 0.5, 0.5, 0.3412], ["Si", 0.6667, 0.8333, 0.3412], ["Si", 0.5, 1.0, 0.3412], ["Si", 0.6667, 0.3333, 0.3412], ["Si", 0.8333, 0.6667, 0.3412], ["Si", 0.8333, 0.1667, 0.3412], ["C", 0.1667, 0.6667, 0.3288], ["C", 0.3333, 0.0, 0.3288], ["C", 0.1667, 0.1667, 0.3288], ["C", 0.3333, 0.5, 0.3288], ["C", 0.5, 0.8333, 0.3288], ["C", 0.5, 0.3333, 0.3288], ["C", 0.6667, 0.6667, 0.3288], ["C", 0.8333, 0.0, 0.3288], ["C", 0.6667, 0.1667, 0.3288], ["C", 0.8333, 0.5, 0.3288], ["C", 0.0, 0.8333, 0.3288], ["C", 0.0, 0.3333, 0.3288], ["H", 0.1667, 0.6667, 0.3077], ["H", 0.3333, 0.0, 0.3077], ["H", 0.1667, 0.1667, 0.3077], ["H", 0.3333, 0.5, 0.3077], ["H", 0.5, 0.8333, 0.3077], ["H", 0.5, 0.3333, 0.3077], ["H", 0.6667, 0.6667, 0.3077], ["H", 0.8333, 0.0, 0.3077], ["H", 0.6667, 0.1667, 0.3077], ["H", 0.8333, 0.5, 0.3077], ["H", 0.0, 0.8333, 0.3077], ["H", 0.0, 0.3333, 0.3077], ["Si", 0.0033, 0.5092, 0.9981], ["Si", 0.1689, 0.835, 0.0014], ["Si", 0.9985, 0.9996, 0.0005], ["Si", 0.1676, 0.3367, 0.9997], ["Si", 0.334, 0.6704, 0.0005], ["Si", 0.3364, 0.1684, 0.0022], ["Si", 0.5047, 0.5043, 0.9991], ["Si", 0.6632, 0.8319, 0.9997], ["Si", 0.5002, 0.9987, 0.0009], ["Si", 0.6637, 0.3304, 0.0], ["Si", 0.8314, 0.6695, 0.9998], ["Si", 0.8282, 0.1686, 0.9982], ["C", 0.1672, 0.6681, 0.0132], ["C", 0.3351, 0.0017, 0.0131], ["C", 0.1662, 0.1682, 0.0124], ["C", 0.3347, 0.5016, 0.0114], ["C", 0.5004, 0.8338, 0.0132], ["C", 0.501, 0.3367, 0.0125], ["C", 0.6669, 0.669, 0.0129], ["C", 0.832, 0.0018, 0.0109], ["C", 0.6656, 0.1665, 0.0131], ["C", 0.8326, 0.5012, 0.011], ["C", 0.9998, 0.8344, 0.0123], ["C", 0.9992, 0.3366, 0.0102], ["Si", 0.1665, 0.6664, 0.0498], ["Si", 0.3339, 0.0002, 0.05], ["Si", 0.1663, 0.167, 0.0497], ["Si", 0.3337, 0.5002, 0.0492], ["Si", 0.5003, 0.8334, 0.0498], ["Si", 0.5006, 0.3344, 0.0497], ["Si", 0.6665, 0.667, 0.0496], ["Si", 0.8328, 0.0004, 0.049], ["Si", 0.6668, 0.1666, 0.0497], ["Si", 0.8334, 0.5002, 0.0489], ["Si", 0.9996, 0.8333, 0.0496], ["Si", 0.9996, 0.3341, 0.0486], ["C", 0.1667, 0.5, 0.0619], ["C", 0.3333, 0.8333, 0.0619], ["C", 0.1667, 1.0, 0.0619], ["C", 0.3333, 0.3333, 0.0619], ["C", 0.5, 0.6667, 0.0619], ["C", 0.5, 0.1667, 0.0619], ["C", 0.6667, 0.5, 0.0619], ["C", 0.8333, 0.8333, 0.0619], ["C", 0.6667, 1.0, 0.0619], ["C", 0.8333, 0.3333, 0.0619], ["C", 0.0, 0.6667, 0.0619], ["C", 0.0, 0.1667, 0.0619], ["Si", 0.1667, 0.5, 0.0991], ["Si", 0.3333, 0.8333, 0.0991], ["Si", 0.1667, 1.0, 0.0991], ["Si", 0.3333, 0.3333, 0.0991], ["Si", 0.5, 0.6667, 0.0991], ["Si", 0.5, 0.1667, 0.0991], ["Si", 0.6667, 0.5, 0.0991], ["Si", 0.8333, 0.8333, 0.0991], ["Si", 0.6667, 1.0, 0.0991], ["Si", 0.8333, 0.3333, 0.0991], ["Si", 0.0, 0.6667, 0.0991], ["Si", 0.0, 0.1667, 0.0991], ["C", 0.1667, 0.6667, 0.1116], ["C", 0.3333, 0.0, 0.1116], ["C", 0.1667, 0.1667, 0.1116], ["C", 0.3333, 0.5, 0.1116], ["C", 0.5, 0.8333, 0.1116], ["C", 0.5, 0.3333, 0.1116], ["C", 0.6667, 0.6667, 0.1116], ["C", 0.8333, 0.0, 0.1116], ["C", 0.6667, 0.1667, 0.1116], ["C", 0.8333, 0.5, 0.1116], ["C", 0.0, 0.8333, 0.1116], ["C", 0.0, 0.3333, 0.1116], ["Si", 0.1667, 0.6667, 0.1487], ["Si", 0.3333, 0.0, 0.1487], ["Si", 0.1667, 0.1667, 0.1487], ["Si", 0.3333, 0.5, 0.1487], ["Si", 0.5, 0.8333, 0.1487], ["Si", 0.5, 0.3333, 0.1487], ["Si", 0.6667, 0.6667, 0.1487], ["Si", 0.8333, 0.0, 0.1487], ["Si", 0.6667, 0.1667, 0.1487], ["Si", 0.8333, 0.5, 0.1487], ["Si", 0.0, 0.8333, 0.1487], ["Si", 0.0, 0.3333, 0.1487], ["C", 1.0, 0.5, 0.161], ["C", 0.1667, 0.8333, 0.161], ["C", 0.0, 0.0, 0.161], ["C", 0.1667, 0.3333, 0.161], ["C", 0.3333, 0.6667, 0.161], ["C", 0.3333, 0.1667, 0.161], ["C", 0.5, 0.5, 0.161], ["C", 0.6667, 0.8333, 0.161], ["C", 0.5, 1.0, 0.161], ["C", 0.6667, 0.3333, 0.161], ["C", 0.8333, 0.6667, 0.161], ["C", 0.8333, 0.1667, 0.161], ["Si", 1.0, 0.5, 0.1983], ["Si", 0.1667, 0.8333, 0.1983], ["Si", 0.0, 0.0, 0.1983], ["Si", 0.1667, 0.3333, 0.1983], ["Si", 0.3333, 0.6667, 0.1983], ["Si", 0.3333, 0.1667, 0.1983], ["Si", 0.5, 0.5, 0.1983], ["Si", 0.6667, 0.8333, 0.1983], ["Si", 0.5, 1.0, 0.1983], ["Si", 0.6667, 0.3333, 0.1983], ["Si", 0.8333, 0.6667, 0.1983], ["Si", 0.8333, 0.1667, 0.1983], ["C", 0.1667, 0.6667, 0.2107], ["C", 0.3333, 0.0, 0.2107], ["C", 0.1667, 0.1667, 0.2107], ["C", 0.3333, 0.5, 0.2107], ["C", 0.5, 0.8333, 0.2107], ["C", 0.5, 0.3333, 0.2107], ["C", 0.6667, 0.6667, 0.2107], ["C", 0.8333, 0.0, 0.2107], ["C", 0.6667, 0.1667, 0.2107], ["C", 0.8333, 0.5, 0.2107], ["C", 0.0, 0.8333, 0.2107], ["C", 0.0, 0.3333, 0.2107], ["H", 0.1667, 0.6667, 0.2318], ["H", 0.3333, 0.0, 0.2318], ["H", 0.1667, 0.1667, 0.2318], ["H", 0.3333, 0.5, 0.2318], ["H", 0.5, 0.8333, 0.2318], ["H", 0.5, 0.3333, 0.2318], ["H", 0.6667, 0.6667, 0.2318], ["H", 0.8333, 0.0, 0.2318], ["H", 0.6667, 0.1667, 0.2318], ["H", 0.8333, 0.5, 0.2318], ["H", 0.0, 0.8333, 0.2318], ["H", 0.0, 0.3333, 0.2318], ["Nb", 0.4755, 0.8147, 0.6645], ["O", 0.99, 0.6884, 0.6115], ["O", 0.4513, 0.961, 0.6756], ["O", 0.0194, 0.9864, 0.5731], ["O", 0.8874, 0.68, 0.8803], ["Nb", 0.6767, 0.6933, 0.5924], ["O", 0.7211, 0.1955, 0.6811], ["O", 0.1756, 0.8355, 0.9696], ["O", 0.0592, 0.8164, 0.9247], ["O", 0.1258, 0.971, 0.6985], ["O", 0.9292, 0.9795, 0.8697], ["O", 0.8165, 0.1756, 0.8747], ["O", 0.56, 0.1112, 0.6274], ["O", 0.2894, 0.2724, 0.8154], ["Nb", 0.4342, 0.1156, 0.5983], ["O", 0.932, 0.2309, 0.726], ["O", 0.8265, 0.6644, 0.5702], ["O", 0.9556, 0.0857, 0.6744], ["O", 0.7609, 0.3856, 0.8672], ["O", 0.369, 0.1523, 0.6674], ["O", 0.0309, 0.3975, 0.6765], ["Nb", 0.8419, 0.4973, 0.5968], ["O", 0.6791, 0.3528, 0.5724], ["O", 0.3394, 0.6843, 0.9687], ["O", 0.4896, 0.0746, 0.8728], ["O", 0.1734, 0.3256, 0.9665], ["Nb", 0.9728, 0.2826, 0.5986], ["Nb", 0.9649, 0.8583, 0.8944], ["Nb", 0.5567, 0.1766, 0.6609], ["O", 0.2644, 0.9738, 0.6127], ["Nb", 0.3547, 0.1142, 0.8938], ["O", 0.5262, 0.5322, 0.5713], ["O", 0.5036, 0.9897, 0.9686], ["O", 0.1446, 0.1999, 0.7656], ["O", 0.2228, 0.2797, 0.6937], ["Nb", 0.661, 0.1854, 0.8543], ["O", 0.326, 0.4222, 0.6226], ["Nb", 0.3065, 0.5745, 0.6099], ["O", 0.5257, 0.6851, 0.9252], ["Nb", 0.8952, 0.1087, 0.849], ["O", 0.694, 0.5264, 0.9192], ["O", 0.4945, 0.02, 0.5723], ["Nb", 0.9101, 0.2286, 0.6879], ["O", 0.4259, 0.6855, 0.6922], ["Nb", 0.4831, 0.8152, 0.9416], ["O", 0.3321, 0.1673, 0.9693], ["Nb", 0.1237, 0.7033, 0.9403], ["Nb", 0.1032, 0.2288, 0.8032], ["O", 0.6145, 0.9911, 0.9252], ["O", 0.8215, 0.6811, 0.9678], ["O", 0.841, 0.3502, 0.6148], ["O", 0.1369, 0.3268, 0.5731], ["Nb", 0.5188, 0.4527, 0.6356], ["Nb", 0.0926, 0.3215, 0.7487], ["O", 0.1783, 0.9606, 0.8831], ["Nb", 0.8222, 0.4847, 0.8993], ["O", 0.56, 0.5244, 0.8359], ["O", 0.3511, 0.7225, 0.6351], ["Nb", 0.6502, 0.1668, 0.9434], ["Nb", 0.1779, 0.1643, 0.952], ["O", 0.7201, 0.0868, 0.8307], ["O", 0.7558, 0.3043, 0.9181], ["O", 0.5501, 0.6538, 0.6205], ["O", 0.4049, 0.2824, 0.8735], ["O", 0.1139, 0.4778, 0.6143], ["O", 0.4499, 0.2787, 0.6161], ["O", 0.3075, 0.779, 0.9241], ["O", 0.6705, 0.8331, 0.5705], ["O", 0.803, 0.1691, 0.9662], ["O", 0.5744, 0.2553, 0.8284], ["O", 0.6472, 0.8168, 0.9674], ["O", 0.2368, 0.4759, 0.732], ["O", 0.6453, 0.3031, 0.9683], ["O", 0.0064, 0.5555, 0.9124], ["O", 0.021, 0.5419, 0.9664], ["O", 0.3345, 0.654, 0.5743], ["O", 0.5283, 0.5181, 0.9671], ["O", 0.9443, 0.1488, 0.6214], ["Nb", 0.3731, 0.4788, 0.702], ["O", 0.6269, 0.3728, 0.6558], ["O", 0.9527, 0.0541, 0.8123], ["Nb", 0.1716, 0.0983, 0.6749], ["O", 0.8133, 0.7667, 0.6655], ["O", 0.8377, 0.1735, 0.5713], ["O", 0.1479, 0.8331, 0.5712], ["Nb", 0.0621, 0.8808, 0.6012], ["Nb", 0.8579, 0.9187, 0.6478], ["O", 0.0575, 0.2812, 0.8391], ["O", 0.6686, 0.9115, 0.6534], ["O", 0.3461, 0.1672, 0.5704], ["Nb", 0.4588, 0.3405, 0.8372], ["O", 0.0116, 0.0093, 0.9673], ["O", 0.4959, 0.4754, 0.7228], ["O", 0.8212, 0.8232, 0.9196], ["O", 0.4693, 0.4903, 0.6681], ["O", 0.9776, 0.4936, 0.5707], ["Nb", 0.6763, 0.6582, 0.9419], ["O", 0.8499, 0.8397, 0.6114], ["O", 0.0539, 0.3588, 0.7835], ["O", 0.7019, 0.5398, 0.6136], ["O", 0.4572, 0.1325, 0.9241], ["O", 0.2049, 0.1573, 0.9171], ["O", 0.0718, 0.9875, 0.6401]]}, "structure_after_r2scan": {"lattice_angstrom": [[9.228, 5.328, 0.0], [-9.228, 5.328, 0.0], [0.0, 0.0, 50.796]], "sites_fractional": [["Si", 0.9961, 0.4974, 0.5386], ["Si", 0.1641, 0.8294, 0.5373], ["Si", 0.0033, 0.9961, 0.54], ["Si", 0.1618, 0.3309, 0.5407], ["Si", 0.3321, 0.6635, 0.5406], ["Si", 0.3339, 0.1661, 0.5393], ["Si", 0.5045, 0.5043, 0.5401], ["Si", 0.6685, 0.8346, 0.5392], ["Si", 0.497, 0.0008, 0.5406], ["Si", 0.6676, 0.3356, 0.5397], ["Si", 0.8343, 0.6679, 0.538], ["Si", 0.8333, 0.166, 0.5395], ["C", 0.1668, 0.663, 0.5272], ["C", 0.3322, 0.9987, 0.5268], ["C", 0.1666, 0.1667, 0.528], ["C", 0.3328, 0.4976, 0.5285], ["C", 0.4991, 0.8336, 0.5287], ["C", 0.5005, 0.3349, 0.5278], ["C", 0.6679, 0.6687, 0.5264], ["C", 0.8359, 0.0001, 0.5278], ["C", 0.6654, 0.166, 0.528], ["C", 0.8323, 0.5006, 0.5264], ["C", 0.9994, 0.8317, 0.5258], ["C", 0.9985, 0.3324, 0.5268], ["Si", 0.1668, 0.6655, 0.4899], ["Si", 0.3334, 0.9999, 0.4898], ["Si", 0.1665, 0.1667, 0.4904], ["Si", 0.333, 0.4991, 0.4906], ["Si", 0.4996, 0.8334, 0.4905], ["Si", 0.5001, 0.3339, 0.4903], ["Si", 0.6669, 0.6669, 0.4897], ["Si", 0.8342, 1.0, 0.4903], ["Si", 0.6663, 0.1665, 0.4904], ["Si", 0.8329, 0.5, 0.4896], ["Si", 0.9995, 0.8331, 0.4893], ["Si", 0.9998, 0.333, 0.4899], ["C", 0.1667, 0.5, 0.4776], ["C", 0.3333, 0.8333, 0.4776], ["C", 0.1667, 1.0, 0.4776], ["C", 0.3333, 0.3333, 0.4776], ["C", 0.5, 0.6667, 0.4776], ["C", 0.5, 0.1667, 0.4776], ["C", 0.6667, 0.5, 0.4776], ["C", 0.8333, 0.8333, 0.4776], ["C", 0.6667, 1.0, 0.4776], ["C", 0.8333, 0.3333, 0.4776], ["C", 0.0, 0.6667, 0.4776], ["C", 0.0, 0.1667, 0.4776], ["Si", 0.1667, 0.5, 0.4404], ["Si", 0.3333, 0.8333, 0.4404], ["Si", 0.1667, 1.0, 0.4404], ["Si", 0.3333, 0.3333, 0.4404], ["Si", 0.5, 0.6667, 0.4404], ["Si", 0.5, 0.1667, 0.4404], ["Si", 0.6667, 0.5, 0.4404], ["Si", 0.8333, 0.8333, 0.4404], ["Si", 0.6667, 1.0, 0.4404], ["Si", 0.8333, 0.3333, 0.4404], ["Si", 0.0, 0.6667, 0.4404], ["Si", 0.0, 0.1667, 0.4404], ["C", 0.1667, 0.6667, 0.4279], ["C", 0.3333, 0.0, 0.4279], ["C", 0.1667, 0.1667, 0.4279], ["C", 0.3333, 0.5, 0.4279], ["C", 0.5, 0.8333, 0.4279], ["C", 0.5, 0.3333, 0.4279], ["C", 0.6667, 0.6667, 0.4279], ["C", 0.8333, 0.0, 0.4279], ["C", 0.6667, 0.1667, 0.4279], ["C", 0.8333, 0.5, 0.4279], ["C", 0.0, 0.8333, 0.4279], ["C", 0.0, 0.3333, 0.4279], ["Si", 0.1667, 0.6667, 0.3908], ["Si", 0.3333, 0.0, 0.3908], ["Si", 0.1667, 0.1667, 0.3908], ["Si", 0.3333, 0.5, 0.3908], ["Si", 0.5, 0.8333, 0.3908], ["Si", 0.5, 0.3333, 0.3908], ["Si", 0.6667, 0.6667, 0.3908], ["Si", 0.8333, 0.0, 0.3908], ["Si", 0.6667, 0.1667, 0.3908], ["Si", 0.8333, 0.5, 0.3908], ["Si", 0.0, 0.8333, 0.3908], ["Si", 0.0, 0.3333, 0.3908], ["C", 1.0, 0.5, 0.3785], ["C", 0.1667, 0.8333, 0.3785], ["C", 0.0, 0.0, 0.3785], ["C", 0.1667, 0.3333, 0.3785], ["C", 0.3333, 0.6667, 0.3785], ["C", 0.3333, 0.1667, 0.3785], ["C", 0.5, 0.5, 0.3785], ["C", 0.6667, 0.8333, 0.3785], ["C", 0.5, 1.0, 0.3785], ["C", 0.6667, 0.3333, 0.3785], ["C", 0.8333, 0.6667, 0.3785], ["C", 0.8333, 0.1667, 0.3785], ["Si", 1.0, 0.5, 0.3412], ["Si", 0.1667, 0.8333, 0.3412], ["Si", 0.0, 0.0, 0.3412], ["Si", 0.1667, 0.3333, 0.3412], ["Si", 0.3333, 0.6667, 0.3412], ["Si", 0.3333, 0.1667, 0.3412], ["Si", 0.5, 0.5, 0.3412], ["Si", 0.6667, 0.8333, 0.3412], ["Si", 0.5, 1.0, 0.3412], ["Si", 0.6667, 0.3333, 0.3412], ["Si", 0.8333, 0.6667, 0.3412], ["Si", 0.8333, 0.1667, 0.3412], ["C", 0.1667, 0.6667, 0.3288], ["C", 0.3333, 0.0, 0.3288], ["C", 0.1667, 0.1667, 0.3288], ["C", 0.3333, 0.5, 0.3288], ["C", 0.5, 0.8333, 0.3288], ["C", 0.5, 0.3333, 0.3288], ["C", 0.6667, 0.6667, 0.3288], ["C", 0.8333, 0.0, 0.3288], ["C", 0.6667, 0.1667, 0.3288], ["C", 0.8333, 0.5, 0.3288], ["C", 0.0, 0.8333, 0.3288], ["C", 0.0, 0.3333, 0.3288], ["H", 0.1667, 0.6667, 0.3077], ["H", 0.3333, 0.0, 0.3077], ["H", 0.1667, 0.1667, 0.3077], ["H", 0.3333, 0.5, 0.3077], ["H", 0.5, 0.8333, 0.3077], ["H", 0.5, 0.3333, 0.3077], ["H", 0.6667, 0.6667, 0.3077], ["H", 0.8333, 0.0, 0.3077], ["H", 0.6667, 0.1667, 0.3077], ["H", 0.8333, 0.5, 0.3077], ["H", 0.0, 0.8333, 0.3077], ["H", 0.0, 0.3333, 0.3077], ["Si", 0.0043, 0.507, 0.9986], ["Si", 0.1692, 0.8339, 0.0017], ["Si", 0.9981, 0.998, 0.0017], ["Si", 0.167, 0.3338, 0.999], ["Si", 0.3331, 0.6698, 0.9998], ["Si", 0.3347, 0.1664, 0.0009], ["Si", 0.5061, 0.5038, 0.9985], ["Si", 0.6645, 0.8314, 0.0002], ["Si", 0.5013, 0.9984, 0.0004], ["Si", 0.6641, 0.3298, 0.0001], ["Si", 0.8329, 0.669, 0.0002], ["Si", 0.8302, 0.1684, 0.999], ["C", 0.1678, 0.6671, 0.0134], ["C", 0.336, 0.0017, 0.0127], ["C", 0.1666, 0.1672, 0.0125], ["C", 0.3351, 0.501, 0.0104], ["C", 0.5, 0.8327, 0.0129], ["C", 0.5001, 0.335, 0.0119], ["C", 0.6676, 0.668, 0.0129], ["C", 0.8319, 0.0012, 0.0116], ["C", 0.6661, 0.1661, 0.013], ["C", 0.8331, 0.5001, 0.011], ["C", 0.0005, 0.8332, 0.0128], ["C", 0.0005, 0.3355, 0.0106], ["Si", 0.1668, 0.6662, 0.0498], ["Si", 0.3343, 0.0005, 0.0498], ["Si", 0.1669, 0.1671, 0.0497], ["Si", 0.3338, 0.5002, 0.0488], ["Si", 0.4998, 0.833, 0.0497], ["Si", 0.5, 0.3339, 0.0493], ["Si", 0.6664, 0.6666, 0.0496], ["Si", 0.8325, 0.0002, 0.0493], ["Si", 0.6665, 0.1663, 0.0497], ["Si", 0.8333, 0.4998, 0.049], ["Si", 0.9997, 0.8328, 0.0498], ["Si", 0.0001, 0.3339, 0.0487], ["C", 0.1667, 0.5, 0.0619], ["C", 0.3333, 0.8333, 0.0619], ["C", 0.1667, 1.0, 0.0619], ["C", 0.3333, 0.3333, 0.0619], ["C", 0.5, 0.6667, 0.0619], ["C", 0.5, 0.1667, 0.0619], ["C", 0.6667, 0.5, 0.0619], ["C", 0.8333, 0.8333, 0.0619], ["C", 0.6667, 1.0, 0.0619], ["C", 0.8333, 0.3333, 0.0619], ["C", 0.0, 0.6667, 0.0619], ["C", 0.0, 0.1667, 0.0619], ["Si", 0.1667, 0.5, 0.0991], ["Si", 0.3333, 0.8333, 0.0991], ["Si", 0.1667, 1.0, 0.0991], ["Si", 0.3333, 0.3333, 0.0991], ["Si", 0.5, 0.6667, 0.0991], ["Si", 0.5, 0.1667, 0.0991], ["Si", 0.6667, 0.5, 0.0991], ["Si", 0.8333, 0.8333, 0.0991], ["Si", 0.6667, 1.0, 0.0991], ["Si", 0.8333, 0.3333, 0.0991], ["Si", 0.0, 0.6667, 0.0991], ["Si", 0.0, 0.1667, 0.0991], ["C", 0.1667, 0.6667, 0.1116], ["C", 0.3333, 0.0, 0.1116], ["C", 0.1667, 0.1667, 0.1116], ["C", 0.3333, 0.5, 0.1116], ["C", 0.5, 0.8333, 0.1116], ["C", 0.5, 0.3333, 0.1116], ["C", 0.6667, 0.6667, 0.1116], ["C", 0.8333, 0.0, 0.1116], ["C", 0.6667, 0.1667, 0.1116], ["C", 0.8333, 0.5, 0.1116], ["C", 0.0, 0.8333, 0.1116], ["C", 0.0, 0.3333, 0.1116], ["Si", 0.1667, 0.6667, 0.1487], ["Si", 0.3333, 0.0, 0.1487], ["Si", 0.1667, 0.1667, 0.1487], ["Si", 0.3333, 0.5, 0.1487], ["Si", 0.5, 0.8333, 0.1487], ["Si", 0.5, 0.3333, 0.1487], ["Si", 0.6667, 0.6667, 0.1487], ["Si", 0.8333, 0.0, 0.1487], ["Si", 0.6667, 0.1667, 0.1487], ["Si", 0.8333, 0.5, 0.1487], ["Si", 0.0, 0.8333, 0.1487], ["Si", 0.0, 0.3333, 0.1487], ["C", 1.0, 0.5, 0.161], ["C", 0.1667, 0.8333, 0.161], ["C", 0.0, 0.0, 0.161], ["C", 0.1667, 0.3333, 0.161], ["C", 0.3333, 0.6667, 0.161], ["C", 0.3333, 0.1667, 0.161], ["C", 0.5, 0.5, 0.161], ["C", 0.6667, 0.8333, 0.161], ["C", 0.5, 1.0, 0.161], ["C", 0.6667, 0.3333, 0.161], ["C", 0.8333, 0.6667, 0.161], ["C", 0.8333, 0.1667, 0.161], ["Si", 1.0, 0.5, 0.1983], ["Si", 0.1667, 0.8333, 0.1983], ["Si", 0.0, 0.0, 0.1983], ["Si", 0.1667, 0.3333, 0.1983], ["Si", 0.3333, 0.6667, 0.1983], ["Si", 0.3333, 0.1667, 0.1983], ["Si", 0.5, 0.5, 0.1983], ["Si", 0.6667, 0.8333, 0.1983], ["Si", 0.5, 1.0, 0.1983], ["Si", 0.6667, 0.3333, 0.1983], ["Si", 0.8333, 0.6667, 0.1983], ["Si", 0.8333, 0.1667, 0.1983], ["C", 0.1667, 0.6667, 0.2107], ["C", 0.3333, 0.0, 0.2107], ["C", 0.1667, 0.1667, 0.2107], ["C", 0.3333, 0.5, 0.2107], ["C", 0.5, 0.8333, 0.2107], ["C", 0.5, 0.3333, 0.2107], ["C", 0.6667, 0.6667, 0.2107], ["C", 0.8333, 0.0, 0.2107], ["C", 0.6667, 0.1667, 0.2107], ["C", 0.8333, 0.5, 0.2107], ["C", 0.0, 0.8333, 0.2107], ["C", 0.0, 0.3333, 0.2107], ["H", 0.1667, 0.6667, 0.2318], ["H", 0.3333, 0.0, 0.2318], ["H", 0.1667, 0.1667, 0.2318], ["H", 0.3333, 0.5, 0.2318], ["H", 0.5, 0.8333, 0.2318], ["H", 0.5, 0.3333, 0.2318], ["H", 0.6667, 0.6667, 0.2318], ["H", 0.8333, 0.0, 0.2318], ["H", 0.6667, 0.1667, 0.2318], ["H", 0.8333, 0.5, 0.2318], ["H", 0.0, 0.8333, 0.2318], ["H", 0.0, 0.3333, 0.2318], ["Nb", 0.5066, 0.8161, 0.6591], ["O", 0.9822, 0.6617, 0.6111], ["O", 0.4704, 0.9441, 0.6748], ["O", 0.0172, 0.9758, 0.5718], ["O", 0.9232, 0.6956, 0.8833], ["Nb", 0.6801, 0.6912, 0.5947], ["O", 0.7229, 0.2026, 0.6828], ["O", 0.1796, 0.8337, 0.97], ["O", 0.0796, 0.8084, 0.9258], ["O", 0.1152, 0.9669, 0.7088], ["O", 0.9762, 0.9876, 0.8686], ["O", 0.8974, 0.2119, 0.8706], ["O", 0.5326, 0.0931, 0.6289], ["O", 0.345, 0.2485, 0.81], ["Nb", 0.4104, 0.087, 0.5994], ["O", 0.9703, 0.2615, 0.7282], ["O", 0.8379, 0.6728, 0.5712], ["O", 0.9572, 0.0936, 0.6803], ["O", 0.7938, 0.3904, 0.8681], ["O", 0.3786, 0.1376, 0.6795], ["O", 0.0409, 0.3953, 0.6764], ["Nb", 0.8328, 0.4746, 0.5971], ["O", 0.6786, 0.3504, 0.5719], ["O", 0.3325, 0.6862, 0.9675], ["O", 0.5528, 0.0604, 0.8716], ["O", 0.1651, 0.3161, 0.9661], ["Nb", 0.9786, 0.2732, 0.5986], ["Nb", 0.0015, 0.8798, 0.8987], ["Nb", 0.551, 0.1649, 0.6639], ["O", 0.229, 0.9549, 0.6126], ["Nb", 0.4113, 0.0938, 0.889], ["O", 0.5336, 0.5367, 0.572], ["O", 0.5105, 0.9914, 0.9681], ["O", 0.1862, 0.1789, 0.7611], ["O", 0.2312, 0.2791, 0.7074], ["Nb", 0.7245, 0.1918, 0.8533], ["O", 0.3336, 0.4251, 0.6156], ["Nb", 0.3022, 0.5749, 0.6077], ["O", 0.5415, 0.6907, 0.9249], ["Nb", 0.9622, 0.1191, 0.846], ["O", 0.713, 0.5317, 0.9188], ["O", 0.4829, 0.007, 0.5731], ["Nb", 0.9144, 0.2385, 0.6912], ["O", 0.4735, 0.6827, 0.6858], ["Nb", 0.5011, 0.8234, 0.9416], ["O", 0.3234, 0.1596, 0.9681], ["Nb", 0.1483, 0.6991, 0.9424], ["Nb", 0.1601, 0.214, 0.7979], ["O", 0.632, 0.9972, 0.9253], ["O", 0.827, 0.6816, 0.9681], ["O", 0.8352, 0.3284, 0.6148], ["O", 0.1389, 0.3245, 0.5728], ["Nb", 0.5008, 0.4296, 0.6345], ["Nb", 0.1521, 0.3191, 0.7436], ["O", 0.2225, 0.9611, 0.8847], ["Nb", 0.8527, 0.4999, 0.899], ["O", 0.5953, 0.5087, 0.8331], ["O", 0.3623, 0.7307, 0.6319], ["Nb", 0.667, 0.1763, 0.9436], ["Nb", 0.1599, 0.1478, 0.9516], ["O", 0.78, 0.0926, 0.8296], ["O", 0.7747, 0.3118, 0.9188], ["O", 0.5581, 0.6546, 0.6236], ["O", 0.442, 0.2585, 0.8695], ["O", 0.1114, 0.4719, 0.6145], ["O", 0.4218, 0.2489, 0.619], ["O", 0.3295, 0.7872, 0.9233], ["O", 0.6752, 0.8284, 0.5717], ["O", 0.8112, 0.1716, 0.9668], ["O", 0.6365, 0.2539, 0.8269], ["O", 0.6502, 0.8175, 0.9678], ["O", 0.297, 0.5017, 0.7342], ["O", 0.6497, 0.3047, 0.9682], ["O", 0.0304, 0.5549, 0.9135], ["O", 0.0255, 0.5373, 0.9668], ["O", 0.3298, 0.6552, 0.573], ["O", 0.5346, 0.5189, 0.9665], ["O", 0.9669, 0.1435, 0.6211], ["Nb", 0.4067, 0.4919, 0.7023], ["O", 0.6123, 0.3557, 0.6549], ["O", 0.9988, 0.0506, 0.8094], ["Nb", 0.1812, 0.099, 0.6857], ["O", 0.8182, 0.7785, 0.6685], ["O", 0.8402, 0.1659, 0.5717], ["O", 0.1463, 0.8139, 0.5691], ["Nb", 0.0431, 0.8451, 0.5962], ["Nb", 0.8871, 0.9345, 0.6507], ["O", 0.1311, 0.2792, 0.8351], ["O", 0.6981, 0.9353, 0.6489], ["O", 0.3453, 0.1606, 0.5712], ["Nb", 0.5066, 0.3247, 0.8338], ["O", 0.0026, 0.0002, 0.9689], ["O", 0.5523, 0.4968, 0.7167], ["O", 0.8394, 0.8253, 0.92], ["O", 0.4105, 0.4236, 0.666], ["O", 0.9735, 0.4849, 0.5707], ["Nb", 0.6866, 0.6557, 0.9416], ["O", 0.8632, 0.8339, 0.6139], ["O", 0.1238, 0.3529, 0.7801], ["O", 0.6898, 0.5208, 0.6128], ["O", 0.4753, 0.1388, 0.9227], ["O", 0.1344, 0.1005, 0.9173], ["O", 0.0938, 0.0046, 0.6528]]}, "definitions": "The barrier for holes is the channel's valence edge less the insulator's, and that for electrons is the insulator's conduction edge less the channel's. By our own rule, the glass's valence edge passes over one filled level for every 20 anions, which in oxides usually puts it 0.2 to 0.7 eV under the highest, and with nitrogen can put it further. Its conduction edge passes over up to as many empty levels that are spread over fewer than ten atoms.", "notes_on_the_results": {"known_limit": "Against 12 measured cases on GaN and SiC, ten of this method's conduction edges were within about 0.8 eV, as often high as low. MgO's was about 3 eV too low, and that of an oxide of Al and Ti 1.5 eV too high. So a change in the barrier for electrons between insulators was no better than predicting none. "}, "run_times": ["r²SCAN and HSE06 on the channel's crystal (8 atoms): 8 s on 16 vCPUs (Intel Xeon).", "melt, quench and vibrations of the glass with PET-MAD, 6 runs (98 atoms): 1,696 to 1,790 s each on 4 vCPUs (Intel Xeon).", "r²SCAN relaxation of the glass in the DFT code, 6 runs (98 atoms): 217 to 749 s each on 16 vCPUs (AMD EPYC, Intel Xeon).", "levels of the glass in the DFT code, once with HSE06 and twice with dielectric-dependent PBE0, 6 runs (98 atoms): 242 to 459 s each on 16 vCPUs (AMD EPYC).", "melt and quench of the insulator on the channel with PET-MAD, 10 runs (271 atoms): 663 to 1,273 s each on 16 vCPUs (AMD EPYC, Intel Xeon).", "r²SCAN relaxation of the stack in the DFT code, 10 runs (367 atoms): 228 to 812 s each on 16 vCPUs (AMD EPYC)."]}